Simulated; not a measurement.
{"formula": "CuZn2InSe4", "space_group": "I-42m", "property": "phonon spectrum", "method": {"name": "harmonic phonons by finite displacements in r²SCAN", "program": "The DFT code for the forces and phonopy 4.13 for the interpolation, with our own scripts for the force constants and sums", "known_error": "In our tests of r²SCAN on insulators without moments, the highest optical frequency at Γ, without any longitudinal shift, was typically 1.3% from the measured one (91 crystals) and the entropy at 298 K 1.2% (62), with nine in ten within about 6 and 4%, but one soft polar mode was 30% too low."}, "notes": ["The force constants are from frozen waves at 4 distinct wavevectors, on a superlattice that is at least 11 Å across.", "The LO–TO splitting is from Born charges and ε∞ found by perturbation theory with r²SCAN.", "The optical frequencies at Γ are without the shift of the longitudinal modes.", "The sums over the modes are given whether or not the crystal survives to each temperature, and leave out anharmonicity and thermal expansion.", "An instability between the calculated wavevectors could be missed, as could a weak one to a uniform strain.", "The Debye temperature is that of a Debye spectrum with the same mean frequency, and can lie far from the usual one, which rests on the sound waves.", "The dispersion's lines are in the reciprocal axes of the conventional cell, and run from Γ up to the wave that doubles the primitive cell. A point with * is interpolated, which is least sure for the lowest branches, and can make a real mode imaginary. At ζ = 0 the longitudinal modes have their shift for that direction.", "Wavevectors q are in the reciprocal axes of the conventional cell.", "The remaining notes are on the crystal's structure and ground state.", "r²SCAN puts Cu's and Ag's filled d levels too high, so such a compound's gap is typically 0.6 to 1.1 eV too narrow, and can close."], "values": {"has_imaginary_modes": false, "highest_frequency_cm-1": 234, "optical_frequencies_at_gamma_cm-1": [65, 65, 76, 81, 82, 82, 154, 154, 166, 175, 176, 192, 195, 195, 198, 204, 204, 210, 210, 211, 220], "highest_longitudinal_frequency_at_gamma_cm-1": 234, "frequencies_at_zone_boundary_cm-1": {"q = (1/2, 1/2, 0)": [47, 48, 50, 52, 56, 58, 78, 80, 128, 136, 144, 158, 179, 190, 193, 198, 199, 200, 201, 204, 209, 212, 218, 220], "q = (1/2, 0, 1/2)": [52, 56, 62, 63, 69, 70, 86, 86, 113, 117, 146, 151, 181, 182, 184, 196, 196, 200, 201, 206, 217, 221, 222, 226], "q = (0, 0, 1)": [53, 53, 59, 59, 62, 62, 65, 71, 101, 113, 162, 162, 187, 191, 193, 199, 199, 200, 204, 204, 210, 210, 224, 228]}, "dispersion_cm-1": {"(ζ, 0, 0)": {"ζ = 0": [0, 0, 0, 65, 65, 76, 81, 82, 82, 154, 155, 166, 175, 176, 192, 195, 198, 201, 203, 208, 210, 211, 220, 231], "ζ = 1/4*": [31, 38, 54, 68, 68, 70, 76, 81, 85, 146, 150, 162, 178, 180, 184, 196, 198, 198, 202, 209, 214, 216, 221, 229], "ζ = 1/2*": [53, 57, 58, 60, 70, 76, 83, 85, 105, 129, 136, 158, 177, 182, 186, 196, 196, 201, 201, 208, 216, 221, 222, 226], "ζ = 3/4*": [55, 57, 59, 65, 65, 69, 70, 77, 109, 119, 146, 160, 180, 187, 189, 198, 200, 200, 203, 210, 213, 216, 223, 223], "ζ = 1": [53, 53, 59, 59, 62, 62, 65, 71, 101, 113, 162, 162, 187, 191, 193, 199, 199, 200, 204, 204, 210, 210, 224, 228]}, "(ζ, ζ, 0)": {"ζ = 0": [0, 0, 0, 65, 65, 76, 81, 82, 82, 154, 155, 166, 175, 176, 192, 195, 198, 201, 203, 208, 210, 211, 220, 231], "ζ = 1/8*": [21, 26, 41, 65, 69, 74, 74, 80, 85, 149, 154, 164, 177, 178, 187, 196, 197, 202, 202, 210, 212, 213, 219, 230], "ζ = 1/4*": [37, 51, 62, 63, 66, 72, 75, 81, 84, 142, 154, 159, 179, 182, 184, 196, 198, 201, 202, 210, 213, 215, 218, 228], "ζ = 3/8*": [47, 53, 54, 58, 62, 65, 70, 81, 109, 142, 149, 156, 179, 186, 189, 198, 199, 200, 203, 205, 212, 212, 219, 222], "ζ = 1/2": [47, 48, 50, 52, 56, 58, 78, 80, 128, 136, 144, 158, 179, 190, 193, 198, 199, 200, 201, 204, 209, 212, 218, 220]}, "(0, 0, ζ)": {"ζ = 0": [0, 0, 0, 65, 65, 78, 81, 82, 82, 154, 154, 168, 175, 176, 192, 195, 195, 203, 203, 210, 210, 211, 216, 234], "ζ = 1/4*": [16, 16, 29, 65, 65, 76, 79, 79, 80, 156, 156, 161, 176, 178, 194, 196, 196, 203, 203, 210, 210, 210, 217, 233], "ζ = 1/2*": [31, 31, 57, 65, 65, 72, 72, 72, 76, 147, 159, 159, 179, 182, 196, 198, 198, 203, 203, 207, 210, 210, 220, 231], "ζ = 3/4*": [45, 45, 62, 62, 65, 65, 67, 72, 83, 129, 161, 161, 184, 187, 195, 198, 198, 203, 204, 204, 210, 210, 223, 229], "ζ = 1": [53, 53, 59, 59, 62, 62, 65, 71, 101, 113, 162, 162, 187, 191, 193, 199, 199, 200, 204, 204, 210, 210, 224, 228]}}, "density_of_states": {"bin_width_cm-1": 20, "percent_of_modes": [0, 1, 10, 19, 4, 2, 4, 9, 4, 19, 22, 6]}, "mean_frequency_cm-1": 145, "mean_frequency_by_element_cm-1": {"Cu": 117, "Zn": 142, "In": 126, "Se": 158}, "debye_temperature_of_the_mean_frequency_K": 278, "widest_gap_cm-1": 7, "branch_groups": [{"branches": 12, "range_cm-1": [0, 168], "kinetic_energy_percent": {"Se": 36, "Zn": 28, "Cu": 20, "In": 16}}, {"branches": 12, "range_cm-1": [175, 234], "kinetic_energy_percent": {"Se": 64, "Zn": 22}}], "zero_point_energy_meV_per_atom": 27.0, "vibrational_free_energy_meV_per_atom": {"50 K": 26, "100 K": 21, "200 K": -2, "298 K": -36, "600 K": -183, "1000 K": -439}, "vibrational_entropy_J_per_K_mol_atoms": {"50 K": 5.4, "100 K": 14.5, "200 K": 28.5, "298 K": 37.8, "600 K": 54.7, "1000 K": 67.4}, "isochoric_heat_capacity_J_per_K_mol_atoms": {"50 K": 9.0, "100 K": 17.2, "200 K": 22.5, "298 K": 23.8, "600 K": 24.6, "1000 K": 24.8}, "isochoric_specific_heat_at_298_K_J_per_g_K": 0.304, "mean_on_site_force_constant_N_per_m": {"Cu": 61, "Zn": 93, "In": 141, "Se": 135}, "rms_displacement_along_one_axis_at_298_K_Å": {"Cu": 0.131, "Zn": 0.116, "In": 0.107, "Se": 0.1}, "rms_displacement_along_one_axis_at_0_K_Å": {"Cu": 0.054, "Zn": 0.049, "In": 0.041, "Se": 0.042}, "rms_displacement_by_axis_at_298_K_Å": {"Cu": {"c": 0.128, "perpendicular to c": 0.133}, "Zn": {"c": 0.116, "perpendicular to c": 0.116}, "In": {"c": 0.106, "perpendicular to c": 0.108}, "Se": {"c": 0.1, "perpendicular to c": 0.1}}}, "measured": ["Measured on CuZn2InSe4 (sphalerite, cation-disordered, F-43m): Debye temperature 259 K (ceramic, calorimetric, heat capacity)."], "structure": {"cell": {"a": 5.735, "c": 11.497}, "sites": [["Cu", "2a", 0, 0, 0], ["Zn", "4d", 0, 0.5, 0.25], ["In", "2b", 0, 0, 0.5], ["Se", "8i", 0.2356, 0.2356, 0.1284]], "relaxed_in": "r²SCAN", "starting_structure": "a calculated one from the Materials Project"}, "ground_state": {"method": "r²SCAN", "program": "dft", "energy_above_hull_meV_per_atom": 5, "magnetic_order": "none"}, "notes_on_the_results": {"notes": ["The zone's boundary is listed only where a wave doubles the cell. The softest mode there has 42% of its kinetic energy on Se, 33% on In and 24% on Zn. In moves furthest."]}, "run_times": {"this_property": ["r²SCAN single point (8 atoms, 288 k-points): 35 s on 4 vCPUs (AMD EPYC).", "r²SCAN single point, 34 runs: from 11 s (8 atoms, 288 k-points) to 46 s (16 atoms, 144 k-points) on 16 vCPUs (AMD EPYC), summing to 18 min.", "r²SCAN DFPT permittivity and Born charges with their ground state (8 atoms, 200 k-points, further k-points of its own for the field's response): 38 s on 16 vCPUs (AMD EPYC).", "phonopy, phonon spectrum and thermal properties from given force constants (8 atoms): 3 s on 4 vCPUs (AMD EPYC).", "phonopy, phonon density of states from given force constants (8 atoms): 2 s on 4 vCPUs (AMD EPYC).", "phonopy, phonon dispersion from given force constants (8 atoms): 2 s on 4 vCPUs (AMD EPYC).", "Together these used 5.0 vCPU-hours."]}}